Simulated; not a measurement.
{"formula": "ErNiBC", "space_group": "P4/nmm", "property": "orbital make-up of the electronic states", "method": {"name": "r²SCAN, with Löwdin's projections of the states", "program": "our DFT code", "known_error": "In our tests on 61 crystals, our DFT code and VASP agreed within 0.05 eV on a centre and 1 point on a share nine times in ten, but another choice of orbitals often changes a share by 10 to 60% of itself, and typically moves a centre by 0.1 eV, or by 0.3 for an early metal's d and 0.7 for a metal's p."}, "notes": ["Our DFT code projects the states on free atoms' orbitals, made orthogonal by Löwdin's method, and our own script averages over energy, so counts and shares are approximate.", "A shell's centre is the mean energy of the middle 80% of its filled states, over all its element's atoms, and its marks are the means around their 10% and 90% points. Its count includes its share of the bonds, so a formally empty shell has one too.", "Energies are from the Fermi level, and states are counted down to −12 eV, or −17 for Er 5d, B 2p and C 2p. A shell may have gaps between its marks, so its centre is a mean and needn't be a level. Weight in a distant band can pull a mark far out, and the centre too.", "Densities of states are of both spins, and are converged to about 5%, except beside narrow peaks and in dips. Those at the Fermi level are averaged over about 0.1 eV, so beside a steep edge they take in its tail.", "The rest of the states lies in shells that aren't named, such as most elements' outer s, or in no orbital, as between the atoms. Most metals' empty p shells aren't projected on, so their neighbours' counts and shares take in part of that weight.", "The d shell of Er is wide enough to take in part of the neighbours' states, so its weight in the filled states and at the Fermi level can be too high.", "The remaining notes are on the crystal's structure and ground state.", "Er is calculated as trivalent, with its 4f electrons held in the core, so their moment and levels are left out. Its PAW file is pslibrary's, regenerated with an added f projector that was set by agreement with VASP."], "values": {"filled_shells": {"Er 5d": {"electrons_per_atom": 1.9, "centre_eV": null, "lower_mark_eV": null, "upper_mark_eV": -1.1}, "Ni 3d": {"electrons_per_atom": 8.8, "centre_eV": -2.41, "lower_mark_eV": -4.5, "upper_mark_eV": -1.3}, "B 2p": {"electrons_per_atom": 2.6, "centre_eV": null, "lower_mark_eV": null, "upper_mark_eV": -2.2}, "C 2p": {"electrons_per_atom": 3.3, "centre_eV": -2.95, "lower_mark_eV": -6.0, "upper_mark_eV": -1.1}}, "states_at_the_fermi_level_per_eV_per_atom": 0.16, "mean_states_per_eV_per_atom_in_ranges_from_the_fermi_level": {"−1.5 to 0 eV": 0.5, "−0.3 to 0 eV": 0.13, "0 to 0.3 eV": 0.21, "0 to 1.5 eV": 0.28}, "shares_at_the_fermi_level_percent": {"Ni 3d": 29, "Er 5d": 29, "B 2p": 16, "C 2p": 15, "the rest": 11}, "states_at_the_fermi_level_per_eV_per_atom_of_its_element": {"Er 5d": 0.18, "Ni 3d": 0.19, "B 2p": 0.1, "C 2p": 0.093}}, "structure": {"origin_choice": 2, "cell": {"a": 3.531, "c": 7.51}, "sites": [["Er", "2c", 0.25, 0.25, 0.336], ["Ni", "2a", 0.75, 0.25, 0], ["B", "2c", 0.25, 0.25, 0.8532], ["C", "2c", 0.25, 0.25, 0.6547]], "relaxed_in": "r²SCAN", "starting_structure": "a calculated one from the Open Quantum Materials Database"}, "ground_state": {"method": "r²SCAN", "program": "our DFT code", "energy_above_hull_meV_per_atom": 0, "magnetic_order_without_4f_moments": "none"}, "notes_on_the_results": {"notes": ["Part of Er 5d lies far down, among the s bands, which pull its lower mark down to −10.3 eV, and can pull its centre too, which comes out at −3.61 eV, so neither is given as a value.", "Part of B 2p lies far down, among the s bands, which pull its lower mark down to −9.2 eV, and can pull its centre too, which comes out at −4.75 eV, so neither is given as a value.", "Within 1.5 eV of the Fermi level the density of states, per eV and atom and averaged over about 0.1 eV, is highest (1.69) at the lower end of that range. Within 1.5 eV of the Fermi level it is lowest (0.13) at −0.25 eV."]}, "run_times": {"this_property": ["Our DFT code, r²SCAN single point with density of states (8 atoms, 500 k-points, 3,249-point k-mesh for the density of states): 8 s on 16 vCPUs (AMD EPYC)."]}}